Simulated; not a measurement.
{"formula": "La3Au4Al2", "space_group": "C2/m", "property": "electric field gradients and quadrupole couplings", "method": {"name": "r²SCAN", "program": "dft", "known_error": "These runs use's own PAW data, which differ from the ground state's."}, "notes": ["The gradients are for atoms at rest. Vzz is the tensor's principal value of largest size. A coupling is the size of eQVzz/h, for the isotope's tabulated quadrupole moment Q (Stone, IAEA, INDC(NDS)-0833, 2021). A site's number counts its element's sites in the structure's order.", "Spin–orbit coupling is left out, which can move the gradients at and beside Au. In our tests it moved some heavy elements' by next to nothing, and Bi's in Bi₂Se₃ by over half."], "caution": "Some of these results are doubtful; see the notes after them.", "values": {"sites": {"La1": {"Vzz_1e21_V_per_m2": -1.91, "asymmetry": 0.46, "isotope": "139La", "quadrupole_coupling_size_MHz": 9.5, "highest_NQR_line_MHz": 1.99}, "La2": {"Vzz_1e21_V_per_m2": 5.9, "asymmetry": 0.86, "isotope": "139La", "quadrupole_coupling_size_MHz": 29.4, "highest_NQR_line_MHz": 5.8}, "Au1": {"Vzz_1e21_V_per_m2": -19.3, "asymmetry": 0.35, "Vzz_axis": "along b", "isotope": "197Au", "quadrupole_coupling_size_MHz": 256, "highest_NQR_line_MHz": 130}, "Au2": {"Vzz_1e21_V_per_m2": 39.2, "asymmetry": 0.57, "Vzz_axis": "at 82° to its shortest bond (to Al)", "isotope": "197Au", "quadrupole_coupling_size_MHz": 518, "highest_NQR_line_MHz": 273}, "Al": {"Vzz_1e21_V_per_m2": 2.14, "asymmetry": 0.68, "isotope": "27Al", "quadrupole_coupling_size_MHz": 7.58, "highest_NQR_line_MHz": 2.12}}}, "structure": {"cell": {"a": 11.395, "b": 4.599, "c": 8.908, "beta": 113.46}, "sites": [["La", "2a", 0, 0, 0], ["La", "4i", 0.366, 0, 0.3107], ["Au", "4i", 0.095, 0, 0.4101], ["Au", "4i", 0.2851, 0, 0.9268], ["Al", "4i", 0.3348, 0, 0.6635]], "relaxed_in": "r²SCAN", "starting_structure": "a calculated one from the Open Quantum Materials Database"}, "ground_state": {"method": "r²SCAN", "program": "dft", "energy_above_hull_meV_per_atom": 4, "magnetic_order": "none"}, "notes_on_the_results": {"notes": ["By Löwdin's projections in the DFT code, Au1's d orbitals hold 9.56 electrons, and dxy + dx²−y² − (dxz + dyz)/2 − dz² is +0.04, with z along the axis of Vzz; Au2's d orbitals hold 9.58 electrons, and dxy + dx²−y² − (dxz + dyz)/2 − dz² is −0.02, with z along the axis of Vzz. These counts move charge from anions to cations, so they compare only between sites with like neighbours, and to about 0.03 electron. A positive imbalance makes Vzz more positive, but uneven p orbitals, which aren't counted, often outweigh it.", "The gradient at Au1 and Au2 is less sure than the known error says. Those of linear gold(I) were 11 to 38% too small, and those of square-planar gold(III) up to 1.9 mm/s off, most of all where the measured one is near zero.", "At La1, La2 and Al, a coarser mesh of k-points may change the gradient by up to a quarter, or by 0.04 × 10²¹ V/m² where it is small.", "Where the asymmetry is near 1, Vzz's sign and axis say little."]}, "run_times": {"this_property": ["r²SCAN single point with electric field gradients (9 atoms, 1,920 k-points): 59 s on 16 vCPUs (Intel Xeon).", "r²SCAN single point with electric field gradients on a coarser k-mesh as a check (9 atoms, 972 k-points): 2.3 min on 4 vCPUs (Intel Xeon).", "r²SCAN single point (9 atoms, 432 k-points): 13 s on 16 vCPUs (AMD EPYC).", "Together these used 28 vCPU-minutes."]}}